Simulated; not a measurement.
{"formula": "NaOsTeO6", "space_group": "P312", "property": "relaxed structure and formation energy", "method": {"name": "r²SCAN", "program": "dft", "known_error": "On oxides and halides in our tests, it missed measured formation enthalpies by 0.07 eV per atom and volumes by 1% on average. Its competing phases and elements may have used any of our builds. Put on one zero, their energies agreed within 0.13 meV per atom in nine of ten, but about one magnetic run in fifty ended in another state."}, "notes": ["A learned potential took the relaxation's first steps, and DFT finished it. No distortion of lower symmetry was looked for, except any that an order of spins or orbitals brings, so the crystal may be unstable against one.", "The values with spin–orbit coupling rest on a further run, with no atom moved and the spins started along c. All the others leave it out.", "The hull is built from a list of measured and predicted phases of these elements, in the same method. Most of those were relaxed by a learned potential and then loosely by DFT, which in a few left the potential's cell as it was.", "In our tests the cohesive energies of 22 transition metals missed by 0.4 eV per atom on average, and a compound carries its elements' errors in proportion.", "The formation energy is relative to bcc Na, hcp Os, trigonal Te and O₂ molecules.", "Our list of phases has no other structure of this formula, so none was compared.", "Its gap is called direct or indirect in the zone of the magnetic cell, which is twice as large as the crystal's primitive cell and folds its bands.", "The magnetic orders were compared without spin–orbit coupling, which is strong on Os, and can change which is lowest.", "r²SCAN can choose the wrong magnetic order, or give one to a crystal that really has none."], "caution": "Some of these results are doubtful; see the notes after them.", "structure": {"cell": {"a": 5.203, "c": 5.057}, "sites": [["Na", "1a", 0, 0, 0], ["Os", "1d", "1/3", "2/3", 0.5], ["Te", "1f", "2/3", "1/3", 0.5], ["O", "6l", -0.0015, 0.3695, 0.7091]], "relaxed_in": "r²SCAN", "before_relaxation": {"source": "a calculated one from the Alexandria database", "space_group": "P312", "cell": {"a": 5.321, "c": 5.151}, "sites": [["Na", "1a", 0, 0, 0], ["Os", "1d", "1/3", "2/3", 0.5], ["Te", "1f", "2/3", "1/3", 0.5], ["O", "6l", 0.0127, 0.3772, 0.7081]]}}, "values": {"formation_energy_eV_per_atom": -1.269, "energy_above_hull_meV_per_atom": 0, "cohesive_energy_eV_per_atom": 4.44, "band_gap_eV": 0.94, "gap_is_direct": false, "least_direct_gap_eV": 0.99, "density_g_per_cm3": 6.12, "volume_Å3_per_atom": 13.17, "magnetic_order": "antiferromagnetic", "kind_of_order_is_decided_in_this_method": true, "net_moment_μB_per_formula_unit": 0.0, "formation_energy_with_spin_orbit_eV_per_atom": -1.264, "band_gap_with_spin_orbit_eV": 0.87, "dimensions_of_bonding": 3, "is_polar": false, "nearest_neighbours_Å": {"Te–O": 1.95, "Os–O": 1.96, "Na–O": 2.42}, "neighbours": {"Na": "6 O at 2.42 Å [NaO₆ octahedron, angles 87 to 93°]", "Os": "6 O at 1.96 Å [OsO₆ octahedron, angles 79 to 94°]", "Te": "6 O at 1.95 Å [TeO₆ octahedron, angles 80 to 94°]", "O": "1 Te at 1.95 Å, 1 Os at 1.96 Å (Te–O–Os 100°) and 1 Na at 2.42 Å"}, "shortest_distances_of_other_pairs_Å": {"Na–Os": 3.93}, "lowest_mixture_of_other_formulas": [{"formula": "Na2Te2O7", "space_group": "Imma", "share_of_atoms": 0.611, "formation_energy_eV_per_atom": -1.382, "structure_is_from": "the Materials Project"}, {"formula": "Os2O5", "space_group": "C2/c", "share_of_atoms": 0.389, "formation_energy_eV_per_atom": -1.088, "structure_is_from": "OQMD"}], "energy_above_that_mixture_meV_per_atom": -2}, "notes_on_the_results": {"notes": ["Through its 6 O, Na shares corners with 6 Os and 6 Te. Through its 6 O, Os shares edges with 3 Te, and corners with 6 Na. Through its 6 O, Te shares edges with 3 Os, and corners with 6 Na.", "A non-collinear magnetic order, of which none was calculated, is likely to be lower.", "Without a U, the gap in r²SCAN of a compound with moments on an open d shell can be several times too narrow."]}, "run_times": {"relaxation_and_ground_state": ["The learned potential PET-MAD, first guess at the structure, which DFT may not use (9 atoms): 14 s on 4 vCPUs (Intel Xeon).", "r²SCAN single point, 8 runs: from 9 s (9 atoms, 6×6×6 k-mesh, light settings) to 21 s (9 atoms, 392 k-points, spin-polarised) on 4 vCPUs (Intel Xeon), summing to 2.2 min.", "r²SCAN single point, 6 runs (spin-polarised): from 10 s (18 atoms, 96 k-points, light settings) to 20 s (36 atoms, 48 k-points, light settings) on 16 vCPUs (Intel Xeon), summing to 92 s.", "r²SCAN relaxation, 2 runs (spin-polarised, 6 steps): 15 s (9 atoms, 392 k-points) and 18 s (18 atoms, 90 k-points) on 16 vCPUs (Intel Xeon).", "r²SCAN single point with band energies, 3 runs (18 atoms, spin-polarised): from 9 s (45 k-points, bands at 11 k-points) to 56 s (175 k-points, bands at 174 k-points) on 16 vCPUs (Intel Xeon), summing to 85 s.", "r²SCAN+SOC single point with band energies (18 atoms, 45 k-points, bands at 11 k-points): 16 s on 16 vCPUs (AMD EPYC).", "Together these used 70 vCPU-minutes."]}}